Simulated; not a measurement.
{"formula": "AcFeIO6", "space_group": "P312", "property": "relaxed structure and formation energy", "method": {"name": "r²SCAN", "program": "our DFT code", "known_error": "On oxides and halides in our tests, it missed measured formation enthalpies by 0.07 eV per atom and volumes by 1% on average."}, "notes": ["A learned potential took the relaxation's first steps, and DFT finished it. No distortion of lower symmetry was looked for, except any that an order of spins or orbitals brings, so the crystal may be unstable against one.", "The values with spin–orbit coupling rest on a further run, with no atom moved and the spins started along c. All the others leave it out. In our tests on six compounds, our DFT code and VASP differed by 0.01 eV per atom on average in the coupling's effect on the formation energy.", "The hull is built from a list of measured and predicted phases of these elements, in the same method. Most of those were relaxed by a learned potential and then loosely by DFT, which in a few left the potential's cell as it was.", "In our tests the cohesive energies of 22 transition metals missed by 0.4 eV per atom on average, and a compound carries its elements' errors in proportion.", "Our list of phases has no other structure of this formula, so none was compared.", "Actinium has no stable isotope, so this crystal is radioactive.", "Its gap is called direct or indirect in the zone of the magnetic cell, which is twice as large as the crystal's primitive cell and folds its bands.", "r²SCAN can choose the wrong magnetic order, or give one to a crystal that really has none."], "caution": "Some of these results are doubtful; see the notes after them.", "values": {"formation_energy_eV_per_atom": -1.658, "energy_above_hull_meV_per_atom": 65, "cohesive_energy_eV_per_atom": 4.6, "band_gap_eV": 0.53, "gap_is_direct": false, "least_direct_gap_eV": 0.8, "density_g_per_cm3": 6.43, "volume_Å3_per_atom": 14.51, "magnetic_order": "antiferromagnetic", "kind_of_order_is_decided_in_this_method": true, "net_moment_μB_per_formula_unit": 0.0, "formation_energy_with_spin_orbit_eV_per_atom": -1.646, "band_gap_with_spin_orbit_eV": 0.51, "dimensions_of_bonding": 3, "is_polar": false, "nearest_neighbours_Å": {"I–O": 1.96, "Fe–O": 2.04, "Ac–O": 2.54}, "neighbours": {"Fe": "6 O at 2.04 Å [FeO₆ octahedron, angles 78 to 96°]", "Ac": "6 O at 2.54 Å [AcO₆ octahedron, angles 86 to 96°]", "I": "6 O at 1.96 Å [IO₆ octahedron, angles 82 to 96°]", "O": "1 I at 1.96 Å, 1 Fe at 2.04 Å (I–O–Fe 100°) and 1 Ac at 2.54 Å"}, "lowest_mixture_of_other_formulas": [{"formula": "Ac(IO3)3", "space_group": "P2_1/c", "share_of_atoms": 0.349, "formation_energy_eV_per_atom": -1.081, "structure_is_by_analogy": true}, {"formula": "Ac2Fe3O10", "space_group": "C2/m", "share_of_atoms": 0.287, "formation_energy_eV_per_atom": -2.177, "structure_is_from": "Alexandria"}, {"formula": "Ac3I2O10", "space_group": "I4/mmm", "share_of_atoms": 0.23, "formation_energy_eV_per_atom": -2.149, "structure_is_by_analogy": true}, {"formula": "Fe2O3", "space_group": "R-3c", "share_of_atoms": 0.134, "formation_energy_eV_per_atom": -1.688, "structure_is_from": "the Materials Project"}], "energy_above_that_mixture_meV_per_atom": 65}, "structure": {"cell": {"a": 5.306, "c": 5.357}, "sites": [["Fe", "1a", 0, 0, 0], ["Ac", "1d", "1/3", "2/3", 0.5], ["I", "1e", "2/3", "1/3", 0], ["O", "6l", 0.3436, 0.0474, 0.7939]], "relaxed_in": "r²SCAN", "before_relaxation": {"source": "a calculated one from the Alexandria database", "space_group": "P312", "cell": {"a": 5.4, "c": 5.294}, "sites": [["Fe", "1a", 0, 0, 0], ["Ac", "1d", "1/3", "2/3", 0.5], ["I", "1e", "2/3", "1/3", 0], ["O", "6l", 0.3655, 0.0551, 0.7933]]}}, "notes_on_the_results": {"notes": ["Through its 6 O, Fe shares edges with 3 I, and corners with 6 Ac. Through its 6 O, Ac shares corners with 6 Fe and 6 I. Through its 6 O, I shares edges with 3 Fe, and corners with 6 Ac.", "The formation energy is relative to ferromagnetic bcc Fe, fcc Ac, solid I₂ and O₂ molecules.", "Without a U, the gap in r²SCAN of a compound with moments on an open d shell can be several times too narrow."]}, "run_times": {"relaxation_and_ground_state": ["The learned potential PET-OMat, first guess at the structure, which DFT may not use (9 atoms): 14 s on 4 vCPUs (Intel Xeon).", "Our DFT code, r²SCAN single point, 5 runs: from 6 s (9 atoms, 150 k-points, light settings) to 32 s (18 atoms, 75 k-points, spin-polarised, light settings) on 4 vCPUs (AMD EPYC), summing to 96 s.", "Our DFT code, r²SCAN single point, 8 runs (spin-polarised): from 19 s (18 atoms, 96 k-points, light settings) to 3.1 min (18 atoms, 500 k-points) on 16 vCPUs, summing to 7.3 min.", "Our DFT code, r²SCAN relaxation, 2 runs (spin-polarised): 99 s (18 atoms, 80 k-points, 7 steps) and 2.6 min (9 atoms, 7×7×7 k-mesh, 11 steps) on 16 vCPUs.", "Our DFT code, r²SCAN single point with band energies, 3 runs (18 atoms, spin-polarised): from 22 s (75 k-points, bands at 12 k-points) to 61 s (500 k-points, bands at 27 k-points) on 16 vCPUs, summing to 1.9 min.", "Our DFT code, r²SCAN+SOC single point with band energies (18 atoms, 75 k-points, bands at 12 k-points): 2.3 min on 16 vCPUs (Intel Xeon).", "Together these used 4.3 vCPU-hours."]}}